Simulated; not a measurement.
{"formula": "Ca12Pd6Sn", "space_group": "Im-3", "property": "electric field gradients and quadrupole couplings", "method": {"name": "r²SCAN", "program": "our DFT code", "known_error": "In our tests on 74 crystals, none a known magnet or with a U, 83 quadrupole couplings lay typically 10% from the measured ones, but small ones can be far off, and in four salts with nearly degenerate d orbitals Fe's Mössbauer splittings were mostly 1.6 to 3 times too large."}, "notes": ["The gradients are for atoms at rest. Vzz is the tensor's principal value of largest size. A coupling is the size of eQVzz/h, for the isotope's tabulated quadrupole moment Q (Stone, IAEA, INDC(NDS)-0833, 2021).", "Spin–orbit coupling is left out, which can move the gradients at and beside Sn. In our tests it moved some heavy elements' by next to nothing, and Bi's in Bi₂Se₃ by over half.", "The gradient at Pd is what is left of large parts that cancel. In our repeats of gradients over 0.3 × 10²¹ V/m² that passed our other checks, our DFT code's and VASP's sizes differed by over a quarter at 3 of 36 sites of Pd and 12 of 55 of Pt.", "The gradients are those of the magnetic state, whose order, uneven filling of the orbitals or slight distortion can give a site a gradient or an asymmetry that the structure's symmetry forbids. Where it makes a site's atoms differ, the largest is given. An NQR line leaves out the hyperfine field of that order, which would split it."], "caution": "Some of these results are doubtful; see the notes after them.", "structure": {"cell": {"a": 10.241}, "sites": [["Ca", "24g", 0, 0.1804, 0.3037], ["Pd", "12e", 0.1295, 0, 0.5], ["Sn", "2a", 0, 0, 0]], "relaxed_in": "r²SCAN", "starting_structure": "a calculated one from the Alexandria database"}, "values": {"sites": {"Ca": {"Vzz_1e21_V_per_m2": 1.85, "asymmetry": 0.15, "Vzz_axis": "along ⟨100⟩", "isotope": "43Ca", "quadrupole_coupling_size_MHz": 1.82, "highest_NQR_line_MHz": 0.39}, "Pd": {"Vzz_1e21_V_per_m2": 5.57, "asymmetry": 0.56, "isotope": "105Pd", "quadrupole_coupling_size_MHz": 88.9, "highest_NQR_line_MHz": 25.3}, "Sn": {"Vzz_1e21_V_per_m2": 0.0}}}, "ground_state": {"method": "r²SCAN", "program": "our DFT code", "energy_above_hull_meV_per_atom": 82, "magnetic_order": "ferromagnetic"}, "notes_on_the_results": {"notes": ["At Ca, a coarser mesh of k-points changes the gradient by 20%.", "Among the atoms of Ca, Vzz lies along 3 different directions.", "At Pd, a coarser mesh of k-points may change the gradient by up to a quarter, or by 0.04 × 10²¹ V/m² where it is small.", "The remaining notes are on the crystal's structure and ground state.", "DFT often gives a metal weak moments that the real one lacks, so this one's may not be real."]}, "run_times": {"this_property": ["Our DFT code, r²SCAN single point with electric field gradients, 2 runs (19 atoms, spin-polarised): 60 s (6×6×6 k-mesh) and 4.0 min (7×7×7 k-mesh) on 16 vCPUs (Intel Xeon)."]}}